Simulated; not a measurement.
{"formula": "SrCa2LaSe4", "space_group": "P2/m", "property": "optical response and colour of a metal", "method": {"name": "r²SCAN+rVV10", "program": "dft", "known_error": "In our tests on 21 metals, its reflectance near 633 nm missed the measured one by 4 percentage points in the median, but by 19 to 28 in copper, TiN and AuAl₂, and in an earlier test by 38 in VN."}, "notes": ["The spectrum is that of independent particles, without local fields or spin–orbit coupling. The free electrons' damping isn't calculated, but taken as 0.1 eV. The transitions between bands are smeared by 0.1 eV, and their lifetimes, which would smooth peaks and dips, are left out.", "A reflectance is a flat surface's at normal incidence, and the colour is that of its mirror reflection in daylight. They and ε are means over polarisations. The film is free-standing and has that mean ε, and the sunlight is AM1.5G. The sphere is far smaller than the wavelength, and a value for a range is a mean over photon energy.", "r²SCAN+rVV10 misplaces the f levels of La, so the transitions from or to them are unreliable.", "The lowest plasmon is taken as the first energy at which ε₁ rises through zero with an ε₂ under 2, or under 5 if that zero is sharp. The strongest peak of energy loss can lie far higher."], "values": {"unscreened_plasma_energy_of_free_electrons_eV": 3.12, "least_unscreened_plasma_energy_over_polarisations_eV": 2.92, "polarisation_of_plasmon_and_onset": "in the direction in which the crystal conducts best", "lowest_plasmon_eV": 1.27, "interband_onset_eV": 1.41, "width_of_clear_window_above_plasmon_eV": 0.14, "reflectance_percent": {"450 nm": 15, "550 nm": 11, "633 nm": 7, "650 nm": 7}, "permittivity_at_633_nm": {"ε1": 2.8, "ε2": 0.69}, "interband_ε2": {"0.5 eV": 0.08, "0.75 eV": 0.37, "1 eV": 1.3, "1.25 eV": 0.64, "1.5 eV": 1.1, "2 eV": 0.5, "3 eV": 0.28, "5 eV": 7.0}, "colour_CIELAB": {"L*": 39, "a*": -3, "b*": -11, "C*": 11}, "sunlight_absorbed_by_an_opaque_piece_percent": 74, "daylight_through_a_10_nm_film_percent": 92, "width_of_hyperbolic_range_eV": 0.0, "absorption_of_a_small_sphere_in_water_um2_per_um3": {"400 to 700 nm": 2.4, "700 to 1350 nm": 20}, "mean_interband_ε2_from_800_to_2500_nm": 0.75}, "structure": {"cell": {"a": 7.382, "b": 4.245, "c": 7.399, "beta": 109.37}, "sites": [["Sr", "1a", 0, 0, 0], ["Ca", "1e", 0.5, 0.5, 0], ["Ca", "1g", 0.5, 0, 0.5], ["La", "1f", 0, 0.5, 0.5], ["Se", "2m", 0.2612, 0, 0.7523], ["Se", "2n", 0.2616, 0.5, 0.257]], "relaxed_in": "r²SCAN+rVV10", "starting_structure": "a calculated one from the Alexandria database"}, "ground_state": {"method": "r²SCAN+rVV10", "program": "dft", "energy_above_hull_meV_per_atom": 46, "magnetic_order": "none"}, "notes_on_the_results": {"notes": ["The free electrons' plasma energy is 3.12 eV (3.3 along b, 3.1 at 53° from c and 2.9 at 34° from a). The plasmon is given for light polarised in the direction in which the crystal conducts best. With the transitions between bands, the lowest plasmon lies at 1.27 eV, where that polarisation's ε₁ rises through zero and ε₂, with the free electrons' part, is 0.85.", "Up to 8 eV, the mean ε₂ of the transitions between bands has local peaks of 1.5 at 1.0 eV, 1.3 at 1.6 eV, 7.1 at 5.1 eV and 8.7 at 6.4 eV. For light polarised in the direction in which the crystal conducts best, the ε₂ of the transitions between bands first reaches 1 at 1.41 eV. It stays under 1 from the plasmon up to 1.41 eV, which is a clear window of 0.14 eV.", "At 633 nm, depending on the polarisation, the reflectance runs from 6 to 8%, a contrast of 2 points.", "Between 0.5 and 5 eV, a small sphere of it in water absorbs with its most prominent peak at 1.05 eV, where its cross-section for each volume is 66 μm² per μm³ and ε is −3.5 + 1.1i for the polarisation that absorbs most. The sphere's plasmon needs ε₁ near −3.5 and a small ε₂.", "From 6.57 eV to 7.95 eV, ε₁ is negative for one polarisation and positive for another, and that is the widest of several such stretches. But to count as hyperbolic it has to be larger in size than ε₂ in both, and no such range is 0.05 eV wide. Within that stretch it comes nearest at 6.79 eV, where ε is −0.80 + 6.5i at 34° from c and 1.1 + 8.4i at 53° from a."]}, "run_times": {"this_property": ["r²SCAN+rVV10 single point with independent-particle optics (8 atoms, 250 k-points, 142 bands, k·p interpolation between the k-points): 55 s on 16 vCPUs (AMD EPYC)."]}}